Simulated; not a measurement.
{"formula": "Sr2Ir4GaSn3", "space_group": "P-4m2", "property": "plasma frequency and Fermi velocity", "method": {"name": "r²SCAN", "program": "The DFT code and BoltzTraP2 26.3.1", "known_error": "In our tests on 28 metals, its plasma frequencies missed the measured ones by 13% in the median and were mostly too high, most of all in the magnets Fe and FeSn, at 1.7 and 2.6 times the measured."}, "notes": ["BoltzTraP2 interpolated the bands from 105 irreducible k-points. The sums over the Fermi surface are at 300 K, without spin–orbit coupling. The plasma frequency is Drude's, unscreened. All electrons are taken to have one mean free path λ, which isn't calculated. Correlations that make electrons heavier are left out."], "values": {"plasma_frequency_eV": 3.78, "rms_fermi_velocity_1e5_m_per_s": 5.27, "resistivity_times_mean_free_path_1e-16_ohm_m2": 18.8, "lowest_plasma_frequency_eV": 2.79, "highest_plasma_frequency_eV": 4.18, "resistivity_times_mean_free_path_along_best_axis_1e-16_ohm_m2": 15.2, "resistivity_times_mean_free_path_along_worst_axis_1e-16_ohm_m2": 35.9}, "structure": {"cell": {"a": 4.44, "c": 10.897}, "sites": [["Sr", "2g", 0, 0.5, 0.2501], ["Ir", "1a", 0, 0, 0], ["Ir", "1b", 0.5, 0.5, 0], ["Ir", "2g", 0, 0.5, 0.6262], ["Ga", "1c", 0.5, 0.5, 0.5], ["Sn", "1d", 0, 0, 0.5], ["Sn", "2g", 0, 0.5, 0.8698]], "relaxed_in": "r²SCAN", "starting_structure": "a calculated one from the Alexandria database"}, "ground_state": {"method": "r²SCAN", "program": "dft", "energy_above_hull_meV_per_atom": 23, "magnetic_order": "none"}, "notes_on_the_results": {"notes": ["The plasma frequency is 4.18 eV in the ab plane and 2.79 along c, with a root mean square of 3.78. On their own k-mesh, these sums have 0.42 states per eV and atom at the Fermi level.", "The resistivity times λ is 15.2 × 10⁻¹⁶ Ω m² in the ab plane and 35.9 along c, with a harmonic mean of 18.8."]}, "run_times": {"this_property": ["r²SCAN single point with band energies (10 atoms, 200 k-points, bands at 50 k-points): 34 s on 4 vCPUs (AMD EPYC).", "r²SCAN single point with band energies, 2 runs (10 atoms, 200 k-points): 15 s (bands at 105 k-points) and 41 s (bands at 320 k-points) on 16 vCPUs (AMD EPYC).", "BoltzTraP2, band interpolation and Boltzmann transport, 2 runs (10 atoms, 9 bands): 4 s (105 irreducible k-points) and 6 s (50 irreducible k-points) on 4 vCPUs (Intel Xeon).", "Together these used 18 vCPU-minutes."]}}